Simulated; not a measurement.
{"material": "amorphous SiO₂/largely crystalline HfO₂ with an oxide layer of 75% Tm and 25% C", "family": "dipole layers between amorphous silica and largely crystalline hafnia", "design": {"dopant": "Tm", "codopant": "C", "share": 25}, "added_cations_1e14_per_cm2": {"C": 1.81, "Tm": 5.44}, "method": "Learned potentials made this structure. NEP89 quenched the two films, and PET-MAD relaxed them, and then, with every mass set to 25 u, melted the middle of the stack at 5000 K, held it at 3200 K for 4.5 ps, cooled it to 1400 K in 9 ps and then to 100 K, and relaxed it. r²SCAN in our DFT code at 500 eV (PAW, Γ point, dipole correction) then relaxed it for up to 12 steps, towards 0.12 eV/Å. Atoms tagged 0 stayed where the potentials put them, and those tagged 2 moved as one body. The undoped stacks' and crystalline oxides' values were calculated beforehand in our DFT code, with the same PAW files. A threshold shift is the vacuum step of a blank, which is the same stack with a layer of HfO₂, less this stack's. The learned potential is poor for open 4f shells, so it melted Lu in place of Tm, and only the DFT relaxation tells the two apart. There Tm is trivalent, with its 4f electrons held in the core, so their levels are left out of the gap. In trials with C alone, no chain of bonds joined the silica to the hafnia in 12 of 16 cells. The shift of such a cell is that of two separate faces with the oxide between them, and not of a bonded gate stack. About half of the carbon was free CO₂.", "check_against_measurements": "This method missed its check: for six elements, differences between mean shifts were 0.32 V off, where 0.25 was allowed and predicting no change gives 0.44. That supports a large change's direction, and not its size. The other quantities are unchecked. No measured shift was compared for C. No measured shift was compared for Tm.", "limits": "There is no silicon channel, gate metal or fixed charge, and the layer was put at the interface by hand. The potentials have no explicit long-range electrostatics. PET-MAD's energies favour large dipoles more than r²SCAN's do, so it probably exaggerates differences between layers. The slab's free faces can set its gap. The melt's height is fixed by an assumed volume for each oxide, which the added thickness mostly repeats.", "note": "This is one small glass. Its step scatters from glass to glass by 0.6 to 1.2 V, depending on the layer, so only the mean of many is a prediction. A state's shares are as our DFT code divides it among the atoms, and another division would give other shares.", "caution": "Some of these results are doubtful; see the notes after them.", "zero_of_the_shifts": "The blank only adds HfO₂ to HfO₂, which should shift nothing, yet its vacuum step lies 0.26 ± 0.05 V from that of the stack with no layer, for an unknown cause. So the zero of these shifts is unsure by about that much, and those from the blank were mostly more negative than the measured ones.", "threshold_shift_of_all_cells_V": {"mean": -0.318, "standard_error": 0.092, "cells": 124, "mean_from_the_stack_with_no_layer": -0.047}, "r2SCAN": {"vacuum_step_hafnia_less_silica_eV": -2.166, "slab_gap_eV": 3.807, "highest_filled_state_shares": {"O": 0.95, "Si": 0.04, "Hf": 0.0, "C": 0.0, "Tm": 0.01}, "lowest_empty_state_shares": {"O": 0.4, "Si": 0.0, "Hf": 0.6, "C": 0.0, "Tm": 0.0}, "threshold_shift_V": 0.797, "largest_force_left_eV_per_angstrom": 0.174, "dopants": {"C": {"effective_coordination_number": 2.86, "oxygen_bond_angstrom": 1.275, "share_of_its_oxygens_on_Si": 0.33, "share_of_its_oxygens_on_Hf": 0.33}, "Tm": {"effective_coordination_number": 5.17, "oxygen_bond_angstrom": 2.203, "share_of_its_oxygens_on_Si": 0.48, "share_of_its_oxygens_on_Hf": 0.52}}, "Si_O_Si_bridges": 41, "oxygens_on_one_Si": 14, "O_O_bonds": 0}, "structure_from_the_learned_potentials": {"cell_angstrom": [10.5, 10.5, 29.0], "elements": "O O Si O O O O Si Si O O Si O O O Si O O Si Si Si O O Si O O O Si O O Si Si O O O O O Si Si O O O Si Si O O Si O O Si O O O O O O O O O Si O Si Si O O O O Si Si O O Si Hf O O O Hf Hf O O O Hf O Hf O Hf Hf O O Hf Hf O O O O Hf O O O O Hf Hf O Hf Hf O O O O O O O O O Hf Hf Hf Hf O O O O O Hf O O Hf O O O O Hf O O O Hf Hf O O O Hf O O O C O O O O O O Tm Tm Tm C O O O O Tm O Tm O O Tm", "tags": "100010111010110001101101111100110011101101010001000101011110010100001000112212121111212222222122211212122112112211121222122111111112122211221221111111111111111111111", "positions_angstrom": [[9.365, 2.166, 10.813], [0.514, 7.755, 7.988], [7.578, 5.099, 6.026], [5.448, 2.96, 7.38], [10.097, 10.111, 10.878], [6.96, 9.418, 5.809], [0.536, 4.894, 11.9], [0.783, 3.749, 13.108], [2.646, 0.54, 9.527], [1.35, 4.02, 5.442], [10.358, 7.593, 11.868], [0.034, 3.964, 6.426], [1.205, 1.378, 9.548], [6.257, 1.997, 16.131], [3.249, 5.728, 5.672], [6.077, 6.374, 8.28], [7.47, 6.648, 5.452], [9.907, 6.09, 9.747], [10.191, 1.007, 10.036], [3.808, 7.034, 6.436], [7.782, 2.428, 11.201], [1.111, 9.867, 12.933], [5.039, 7.69, 5.607], [2.045, 0.792, 12.605], [2.523, 7.336, 12.164], [1.185, 2.173, 12.622], [6.687, 9.005, 10.356], [7.043, 5.258, 11.036], [6.71, 7.757, 7.713], [0.316, 5.029, 7.618], [6.331, 0.004, 9.704], [5.118, 8.764, 10.878], [4.504, 6.445, 7.81], [2.979, 3.756, 7.513], [3.176, 0.534, 13.754], [4.188, 7.609, 10.228], [7.554, 2.7, 12.738], [4.164, 3.02, 8.337], [10.037, 6.076, 11.362], [9.96, 3.806, 13.993], [4.05, 3.232, 5.189], [1.952, 6.294, 9.548], [5.555, 2.891, 5.774], [10.211, 9.206, 12.23], [9.461, 0.794, 8.62], [3.743, 1.508, 8.746], [9.966, 0.881, 7.091], [2.669, 0.314, 11.169], [0.534, 10.145, 6.778], [2.902, 4.169, 5.922], [2.411, 9.718, 8.517], [6.441, 6.195, 9.857], [6.595, 4.036, 5.262], [4.728, 10.178, 10.071], [0.008, 2.388, 6.814], [5.051, 8.632, 12.51], [8.502, 5.655, 11.789], [3.567, 5.177, 11.282], [4.422, 2.912, 15.376], [0.559, 6.25, 8.629], [9.084, 4.483, 5.86], [4.132, 6.93, 16.597], [1.488, 8.949, 7.432], [6.938, 1.177, 10.598], [8.576, 0.774, 6.28], [6.12, 1.372, 5.599], [6.996, 5.216, 7.562], [7.029, 0.372, 6.535], [2.971, 6.654, 10.793], [2.605, 8.134, 6.546], [6.599, 0.377, 8.159], [6.583, 7.89, 6.089], [1.7, 1.819, 18.445], [2.949, 7.401, 17.74], [6.452, 5.518, 23.803], [1.533, 0.27, 21.997], [4.188, 3.783, 19.651], [2.644, 9.017, 22.278], [2.085, 2.079, 16.427], [9.31, 3.769, 21.798], [2.541, 3.772, 18.396], [1.576, 5.754, 18.429], [7.777, 6.549, 14.548], [9.167, 3.755, 19.687], [4.01, 2.021, 23.767], [1.422, 9.029, 17.394], [0.058, 0.267, 23.384], [4.063, 0.271, 21.803], [9.259, 2.02, 23.758], [2.647, 2.02, 22.287], [7.894, 5.518, 22.275], [9.257, 5.523, 23.754], [6.454, 9.013, 23.803], [2.846, 1.901, 20.132], [1.201, 2.018, 23.811], [5.309, 0.265, 23.388], [4.061, 3.767, 21.803], [0.439, 0.017, 18.448], [5.336, 1.926, 19.848], [6.78, 3.766, 21.996], [4.247, 7.366, 19.699], [5.307, 7.265, 23.381], [0.002, 2.27, 19.436], [5.308, 3.766, 23.388], [7.896, 2.017, 22.28], [8.039, 5.521, 20.12], [5.3, 5.592, 19.768], [1.53, 3.768, 21.997], [5.4, 7.273, 17.594], [5.548, 8.925, 19.666], [9.308, 7.267, 21.791], [6.78, 0.267, 21.993], [8.012, 3.646, 18.083], [8.015, 7.322, 18.124], [6.64, 1.993, 18.283], [0.055, 3.768, 23.386], [6.834, 9.097, 17.878], [2.644, 5.52, 22.281], [1.2, 5.521, 23.805], [9.312, 0.272, 21.796], [9.05, 9.298, 13.306], [4.058, 7.266, 21.797], [6.453, 2.014, 23.807], [4.27, 0.13, 19.64], [8.034, 1.987, 20.136], [10.463, 5.272, 19.461], [9.345, 0.394, 19.625], [2.994, 8.981, 20.166], [5.44, 0.24, 17.85], [2.836, 5.68, 20.102], [5.43, 3.658, 18.086], [0.055, 7.268, 23.378], [8.567, 9.041, 20.099], [1.527, 7.268, 21.986], [4.01, 9.016, 23.753], [7.894, 9.017, 22.273], [2.536, 4.012, 15.859], [2.672, 9.388, 15.812], [6.778, 7.267, 21.986], [1.202, 9.015, 23.803], [9.316, 7.167, 19.627], [9.259, 9.019, 23.748], [4.009, 5.521, 23.758], [6.342, 4.089, 15.331], [3.879, 3.989, 10.828], [4.45, 4.029, 9.599], [8.014, 0.311, 18.143], [1.117, 5.148, 16.644], [0.021, 8.575, 16.215], [4.312, 7.456, 15.072], [3.904, 5.357, 16.518], [7.999, 4.399, 13.85], [3.74, 0.729, 15.968], [8.77, 8.338, 15.112], [5.694, 3.036, 15.605], [7.009, 9.052, 15.983], [3.736, 2.969, 11.441], [0.584, 7.604, 18.759], [2.068, 4.198, 13.996], [2.985, 8.745, 13.683], [6.165, 5.419, 12.397], [6.708, 5.449, 18.199], [7.266, 3.785, 10.415], [2.94, 0.235, 18.071], [5.947, 7.038, 13.715]]}, "structure_after_r2SCAN": {"cell_angstrom": [10.5, 10.5, 29.0], "elements": "O O Si O O O O Si Si O O Si O O O Si O O Si Si Si O O Si O O O Si O O Si Si O O O O O Si Si O O O Si Si O O Si O O Si O O O O O O O O O Si O Si Si O O O O Si Si O O Si Hf O O O Hf Hf O O O Hf O Hf O Hf Hf O O Hf Hf O O O O Hf O O O O Hf Hf O Hf Hf O O O O O O O O O Hf Hf Hf Hf O O O O O Hf O O Hf O O O O Hf O O O Hf Hf O O O Hf O O O C O O O O O O Tm Tm Tm C O O O O Tm O Tm O O Tm", "tags": "100010111010110001101101111100110011101101010001000101011110010100001000112212121111212222222122211212122112112211121222122111111112122211221221111111111111111111111", "positions_angstrom": [[9.405, 2.096, 10.842], [0.514, 7.755, 7.988], [7.578, 5.099, 6.026], [5.448, 2.96, 7.38], [10.128, 10.024, 10.75], [6.96, 9.418, 5.809], [0.512, 4.875, 11.82], [0.768, 3.727, 13.007], [2.634, 0.543, 9.493], [1.35, 4.02, 5.442], [10.269, 7.564, 11.947], [0.034, 3.964, 6.426], [1.211, 1.397, 9.525], [6.126, 1.892, 15.769], [3.249, 5.728, 5.672], [6.077, 6.374, 8.28], [7.47, 6.648, 5.452], [9.91, 6.148, 9.747], [10.214, 0.975, 10.011], [3.808, 7.034, 6.436], [7.817, 2.35, 11.165], [1.002, 9.882, 12.866], [5.039, 7.69, 5.607], [1.961, 0.777, 12.514], [2.422, 7.356, 11.963], [1.124, 2.154, 12.514], [6.698, 8.938, 10.295], [7.068, 5.128, 10.944], [6.71, 7.757, 7.713], [0.316, 5.029, 7.618], [6.355, -0.044, 9.687], [5.124, 8.724, 10.79], [4.504, 6.445, 7.81], [2.979, 3.756, 7.513], [3.107, 0.507, 13.629], [4.212, 7.566, 10.127], [7.562, 2.651, 12.694], [4.164, 3.02, 8.337], [10.008, 6.07, 11.352], [9.98, 3.788, 13.947], [4.05, 3.232, 5.189], [1.992, 6.219, 9.439], [5.555, 2.891, 5.774], [10.127, 9.206, 12.15], [9.461, 0.794, 8.62], [3.743, 1.508, 8.746], [9.966, 0.881, 7.091], [2.628, 0.25, 11.119], [0.534, 10.145, 6.778], [2.902, 4.169, 5.922], [2.411, 9.718, 8.517], [6.458, 6.146, 9.848], [6.595, 4.036, 5.262], [4.748, 10.162, 10.053], [0.008, 2.388, 6.814], [4.997, 8.548, 12.407], [8.482, 5.586, 11.747], [3.578, 5.198, 11.254], [4.346, 2.899, 14.995], [0.559, 6.25, 8.629], [9.084, 4.483, 5.86], [3.852, 6.98, 16.292], [1.488, 8.949, 7.432], [6.979, 1.085, 10.613], [8.576, 0.774, 6.28], [6.12, 1.372, 5.599], [6.996, 5.216, 7.562], [7.029, 0.372, 6.535], [2.974, 6.632, 10.668], [2.605, 8.134, 6.546], [6.599, 0.377, 8.159], [6.583, 7.89, 6.089], [1.383, 1.786, 18.06], [2.68, 7.305, 17.455], [6.13, 5.447, 23.407], [1.211, 0.199, 21.601], [3.868, 3.706, 19.267], [2.322, 8.946, 21.883], [1.965, 2.074, 16.103], [8.988, 3.697, 21.402], [2.23, 3.765, 18.003], [1.267, 5.73, 18.092], [7.527, 6.48, 14.442], [8.752, 3.722, 19.285], [3.687, 1.949, 23.371], [1.222, 8.99, 17.144], [-0.265, 0.196, 22.988], [3.741, 0.2, 21.407], [8.936, 1.949, 23.362], [2.325, 1.949, 21.892], [7.572, 5.446, 21.879], [8.934, 5.452, 23.358], [6.131, 8.942, 23.408], [2.502, 1.885, 19.75], [0.878, 1.947, 23.415], [4.986, 0.193, 22.992], [3.738, 3.696, 21.408], [0.189, -0.026, 18.148], [5.037, 1.851, 19.553], [6.457, 3.694, 21.6], [3.993, 7.311, 19.33], [4.985, 7.194, 22.985], [-0.38, 2.258, 18.935], [4.986, 3.695, 22.993], [7.573, 1.946, 21.885], [7.726, 5.464, 19.794], [4.978, 5.491, 19.174], [1.208, 3.697, 21.602], [5.095, 7.446, 17.249], [5.25, 8.892, 19.391], [8.985, 7.196, 21.396], [6.458, 0.195, 21.598], [7.575, 3.596, 17.706], [7.694, 7.173, 17.655], [6.349, 1.881, 17.978], [-0.267, 3.697, 22.991], [6.591, 9.011, 17.594], [2.322, 5.448, 21.885], [0.877, 5.449, 23.409], [8.989, 0.2, 21.4], [8.894, 9.367, 13.123], [3.736, 7.194, 21.401], [6.13, 1.943, 23.411], [3.971, 0.068, 19.297], [7.706, 1.912, 19.753], [10.026, 5.177, 18.808], [9.053, 0.346, 19.228], [2.671, 8.902, 19.76], [5.158, 0.169, 17.525], [2.522, 5.604, 19.75], [4.98, 3.387, 17.64], [-0.267, 7.196, 22.983], [8.181, 8.966, 19.626], [1.204, 7.197, 21.591], [3.688, 8.945, 23.358], [7.572, 8.946, 21.877], [2.553, 3.997, 15.663], [2.598, 9.278, 15.628], [6.456, 7.196, 21.59], [0.879, 8.944, 23.408], [8.938, 7.062, 19.186], [8.937, 8.947, 23.353], [3.686, 5.449, 23.363], [6.248, 4.061, 15.202], [3.865, 3.991, 10.818], [4.476, 4.011, 9.609], [7.75, 0.276, 17.755], [1.204, 5.35, 16.199], [-0.165, 8.647, 15.92], [4.003, 7.324, 14.733], [4.02, 5.371, 16.3], [7.994, 4.365, 13.762], [3.639, 0.674, 15.753], [8.538, 8.335, 14.886], [5.585, 2.956, 15.308], [6.754, 9.058, 15.701], [3.661, 2.982, 11.432], [0.276, 7.558, 18.44], [2.107, 4.169, 13.805], [2.904, 8.752, 13.461], [6.158, 5.165, 12.282], [6.169, 5.277, 17.372], [7.351, 3.68, 10.304], [2.649, 0.21, 17.75], [5.712, 6.798, 13.499]]}, "notes_on_the_results": {"known_limit": "Where our DFT code holds a lanthanide's 4f shell in the core, it uses pslibrary's PAW files with an added f projector. That projector was set by agreement with VASP, so a repeat in VASP isn't wholly independent. "}, "run_times": ["melt and quench of 2 cells with the learned potential PET-MAD, 64 runs (165 atoms): 2,733 to 6,020 s each on 4 vCPUs (AMD EPYC).", "r²SCAN relaxation in our DFT code, 126 runs (165 atoms): 150 to 1,183 s each on 16 vCPUs (AMD EPYC, Intel Xeon).", "HSE06 single point in our DFT code, 4 runs (165 atoms): 540 to 1,807 s each on 16 vCPUs (AMD EPYC, Intel Xeon)."]}